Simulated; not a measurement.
{"formula": "TiTa2Pd", "space_group": "P4mm", "property": "electric field gradients and quadrupole couplings", "method": {"name": "r²SCAN", "program": "our DFT code", "known_error": "In our tests on 74 crystals, 83 quadrupole couplings of various elements lay typically 10% from the measured ones, and within 25% four times in five, though small ones can be far off."}, "notes": ["The gradients are for atoms at rest. Vzz is the tensor's principal value of largest size. A coupling is the size of eQVzz/h, for the isotope's tabulated quadrupole moment Q (Stone, IAEA, INDC(NDS)-0833, 2021). A site's number counts its element's sites in the structure's order.", "Spin–orbit coupling is left out, which can move the gradients at and beside Ta. In our tests it moved some heavy elements' by next to nothing, and Bi's in Bi₂Se₃ by over half.", "The gradient at Pd is what is left of large parts that cancel. In our repeats of gradients over 0.3 × 10²¹ V/m² that passed our other checks, our DFT code's and VASP's sizes differed by over a quarter at 3 of 36 sites of Pd and 12 of 55 of Pt."], "caution": "Some of these results are doubtful; see the notes after them.", "structure": {"cell": {"a": 3.242, "c": 6.405}, "sites": [["Ti", "1a", 0, 0, 0], ["Ta", "1a", 0, 0, 0.4965], ["Ta", "1b", 0.5, 0.5, 0.2462], ["Pd", "1b", 0.5, 0.5, 0.7522]], "relaxed_in": "r²SCAN", "starting_structure": "a calculated one from the Alexandria database"}, "values": {"sites": {"Ti": {"Vzz_1e21_V_per_m2": 1.15, "asymmetry": 0.0, "Vzz_axis": "along c", "isotope": "49Ti", "quadrupole_coupling_size_MHz": 6.86, "highest_NQR_line_MHz": 1.47}, "Ta1": {"Vzz_1e21_V_per_m2": 9.63, "asymmetry": 0.0, "isotope": "181Ta", "quadrupole_coupling_size_MHz": 738, "highest_NQR_line_MHz": 158}, "Ta2": {"Vzz_1e21_V_per_m2": 25.3, "asymmetry": 0.0, "isotope": "181Ta", "quadrupole_coupling_size_MHz": 1941, "highest_NQR_line_MHz": 416}, "Pd": {"Vzz_1e21_V_per_m2": -9.0, "asymmetry": 0.0, "isotope": "105Pd", "quadrupole_coupling_size_MHz": 144, "highest_NQR_line_MHz": 43.1}}}, "ground_state": {"method": "r²SCAN", "program": "our DFT code", "energy_above_hull_meV_per_atom": 67, "magnetic_order": "none"}, "notes_on_the_results": {"notes": ["At Ta1, Ta2 and Pd, a coarser mesh of k-points may change the gradient by up to a quarter, or by 0.04 × 10²¹ V/m² where it is small."]}, "run_times": {"this_property": ["Our DFT code, r²SCAN single point with electric field gradients (4 atoms, 14,976 k-points): 20 s on 16 vCPUs (AMD EPYC).", "Our DFT code, r²SCAN single point with electric field gradients (4 atoms, 5,776 k-points): 29 s on 4 vCPUs (AMD EPYC).", "Together these used 7.3 vCPU-minutes."]}}